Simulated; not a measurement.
{"formula": "Ti6NiTe2", "space_group": "P-62m", "property": "electric field gradients and quadrupole couplings", "method": {"name": "r²SCAN", "program": "our DFT code", "known_error": "In our tests on 74 crystals, 83 quadrupole couplings of various elements lay typically 10% from the measured ones, and within 25% four times in five, though small ones can be far off."}, "notes": ["The gradients are for atoms at rest. Vzz is the tensor's principal value of largest size. A coupling is the size of eQVzz/h, for the isotope's tabulated quadrupole moment Q (Stone, IAEA, INDC(NDS)-0833, 2021). A site's number counts its element's sites in the structure's order.", "Spin–orbit coupling is left out, which can move the gradients at and beside Te. In our tests it moved some heavy elements' by next to nothing, and Bi's in Bi₂Se₃ by over half.", "The gradient at Ni is less sure than the known error says. In our repeats of gradients over 0.3 × 10²¹ V/m² that passed our other checks, our DFT code's and VASP's sizes differed by over a quarter at 17 of 48 sites of Ni and 12 of 44 of Ir, against 4% of all others."], "caution": "Some of these results are doubtful; see the notes after them.", "structure": {"cell": {"a": 7.157, "c": 3.521}, "sites": [["Ti", "3f", 0.3985, 0, 0], ["Ti", "3g", 0.7646, 0, 0.5], ["Ni", "1a", 0, 0, 0], ["Te", "2d", "1/3", "2/3", 0.5]], "relaxed_in": "r²SCAN", "starting_structure": "a calculated one from the Open Quantum Materials Database"}, "values": {"sites": {"Ti1": {"Vzz_1e21_V_per_m2": -4.45, "asymmetry": 0.72, "Vzz_axis": "at right angles to c (towards a neighbouring Ni)", "isotope": "49Ti", "quadrupole_coupling_size_MHz": 26.6, "highest_NQR_line_MHz": 5.39}, "Ti2": {"Vzz_1e21_V_per_m2": 1.89, "asymmetry": 0.74, "Vzz_axis": "at right angles to c", "isotope": "49Ti", "quadrupole_coupling_size_MHz": 11.3, "highest_NQR_line_MHz": 2.28}, "Ni": {"Vzz_1e21_V_per_m2": 2.57, "asymmetry": 0.0, "isotope": "61Ni", "quadrupole_coupling_size_MHz": 10.1, "highest_NQR_line_MHz": 5.03}, "Te": {"Vzz_1e21_V_per_m2": -3.83, "asymmetry": 0.0}}}, "ground_state": {"method": "r²SCAN", "program": "our DFT code", "energy_above_hull_meV_per_atom": 0, "magnetic_order": "none"}, "notes_on_the_results": {"notes": ["At Ni and Te, a coarser mesh of k-points may change the gradient by up to a quarter, or by 0.04 × 10²¹ V/m² where it is small."]}, "run_times": {"this_property": ["Our DFT code, r²SCAN single point with electric field gradients (9 atoms, 3,312 k-points): 28 s on 16 vCPUs (AMD EPYC).", "Our DFT code, r²SCAN single point with electric field gradients (9 atoms, 1,458 k-points): 41 s on 4 vCPUs (AMD EPYC).", "Together these used 10 vCPU-minutes."]}}